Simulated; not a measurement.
{"formula": "AuBi2Se", "space_group": "R-3m", "property": "relaxed structure and formation energy", "method": {"name": "r²SCAN+rVV10", "program": "dft"}, "notes": ["The values with spin–orbit coupling rest on a further run, with no atom moved. All the others leave it out. In our tests on four compounds of Pb, formation energies lay 0.12 eV per atom below measured enthalpies on average without the coupling, and 0.03 below with it.", "The hull is built from a list of measured and predicted phases of these elements, in the same method. Most of those were relaxed by a learned potential and then loosely by DFT, which in a few left the potential's cell as it was.", "In our tests the cohesive energies of 22 transition metals missed by 0.4 eV per atom on average, and a compound carries its elements' errors in proportion.", "Without spin–orbit coupling, which lowers free atoms of Tl, Pb, Bi and Po, the cohesive energy is too high.", "The states at the Fermi level are averaged over about 0.1 eV.", "The formation energy is relative to fcc Au, rhombohedral Bi and trigonal Se.", "Our list of phases has no other structure of this formula, so none was compared."], "values": {"formation_energy_eV_per_atom": -0.105, "energy_above_hull_meV_per_atom": 80, "cohesive_energy_eV_per_atom": 3.01, "band_gap_eV": 0.0, "states_at_fermi_level_per_eV_per_atom": 0.46, "unenhanced_sommerfeld_coefficient_mJ_per_K2_per_mol_of_atoms": 1.09, "density_g_per_cm3": 11.04, "volume_Å3_per_atom": 26.1, "magnetic_order": "none", "formation_energy_with_spin_orbit_eV_per_atom": -0.059, "band_gap_with_spin_orbit_eV": 0.0, "states_at_fermi_level_with_spin_orbit_per_eV_per_atom": 0.55, "dimensions_of_bonding": 3, "is_polar": false, "nearest_neighbours_Å": {"Au–Bi": 2.9, "Bi–Se": 3.06}, "neighbours": {"Au": "6 Bi at 2.90 Å [octahedron]", "Bi": "3 Au at 2.90 Å and 3 Se at 3.06 Å", "Se": "6 Bi at 3.06 Å [SeBi₆ octahedron, angles 82 to 98°]"}, "lowest_mixture_of_other_formulas": [{"formula": "Bi2Se3", "space_group": "R-3m", "share_of_atoms": 0.417, "formation_energy_eV_per_atom": -0.439, "structure_is_from": "the Materials Project"}, {"formula": "AuBi", "space_group": "P6_3/mmc", "share_of_atoms": 0.333, "formation_energy_eV_per_atom": -0.004, "structure_is_from": "Alexandria"}, {"formula": "AuBi2", "space_group": "Pa-3", "share_of_atoms": 0.25, "formation_energy_eV_per_atom": -0.003, "structure_is_by_analogy": true}], "energy_above_that_mixture_meV_per_atom": 80}, "structure": {"cell": {"a": 4.012, "c": 22.472}, "sites": [["Au", "3a", 0, 0, 0], ["Bi", "6c", 0, 0, 0.2559], ["Se", "3b", 0, 0, 0.5]], "relaxed_in": "r²SCAN+rVV10", "before_relaxation": {"source": "a calculated one from the Alexandria database", "space_group": "R-3m", "cell": {"a": 4.049, "c": 22.941}, "sites": [["Au", "3a", 0, 0, 0], ["Bi", "6c", 0, 0, 0.255], ["Se", "3b", 0, 0, 0.5]]}}, "notes_on_the_results": {"notes": ["DFT reaches this structure both by itself and after a learned potential has taken the relaxation's first steps. No distortion of lower symmetry was looked for, except any that an order of spins or orbitals brings, so the crystal may be unstable against one.", "Through its 3 Se, Bi shares edges with 3 Bi, and corners with 9 Bi (Bi–Se–Bi 82 to 180°). That count leaves out Au.", "No lower state came from starting with parallel or opposed spins."], "on_the_method": {"known_error": "On compounds with a large volume per atom in our tests, it missed measured formation enthalpies by 0.06 eV per atom and volumes by 1.7% on average. Its competing phases and elements may have used any of our builds. Put on one zero, their energies agreed within 0.13 meV per atom in nine of ten, but about one magnetic run in fifty ended in another state."}}, "run_times": {"relaxation_and_ground_state": ["The learned potential PET-MAD, first guess at the structure, which DFT may not use (4 atoms): 11 s on 4 vCPUs (AMD EPYC).", "r²SCAN+rVV10 single point, 8 runs: from 6 s (4 atoms, 392 k-points, light settings) to 25 s (8 atoms, 196 k-points, spin-polarised, light settings) on 4 vCPUs, summing to 91 s.", "r²SCAN+rVV10 single point, 2 runs (8 atoms, 196 k-points, spin-polarised, light settings): 11 to 12 s each on 16 vCPUs (Intel Xeon).", "r²SCAN+rVV10 relaxation, 3 runs (4 atoms): from 12 s (196 k-points, 4 steps) to 23 s (392 k-points, 7 steps) on 4 vCPUs, summing to 51 s.", "r²SCAN+rVV10 relaxation (4 atoms, 2,646 k-points, 6 steps): 21 s on 16 vCPUs (Intel Xeon).", "r²SCAN+rVV10 single point with band energies (4 atoms, 500 k-points, bands at 213 k-points): 16 s on 4 vCPUs (Intel Xeon).", "r²SCAN+rVV10 single point with density of states (4 atoms, 1,372 k-points): 24 s on 4 vCPUs (Intel Xeon).", "r²SCAN+rVV10+SOC single point with density of states (4 atoms, 1,372 k-points): 24 s on 16 vCPUs (Intel Xeon).", "Together these used 31 vCPU-minutes."]}}